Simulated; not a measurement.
{"formula": "LiTlCl4", "space_group": "C2/m", "property": "spin–orbit splittings at the band edges", "method": {"name": "r²SCAN with spin–orbit coupling", "program": "dft", "known_error": "In our tests on 11 semiconductors with no atom heavier than tellurium, r²SCAN's split-off energies were typically 5% under the measured ones (in Carrier and Wei, arXiv:cond-mat/0403409), while its gaps are usually too narrow, and its spin splittings have had only one test against measurement (Sakano et al., arXiv:1205.3005)."}, "notes": ["The bands, and so the gap, were made self-consistent with spin–orbit coupling, with no atom moved.", "The crystal has an inversion, which with time reversal keeps every level twofold, so no band's spins are split.", "Coordinates of k are in the reciprocal axes of the conventional cell.", "The remaining notes are on the crystal's structure and ground state.", "The gap of a halide in r²SCAN+rVV10 is typically 25 to 35% too narrow, by our tests."], "caution": "The crystal's structure or ground state is in some doubt; see the notes after the results.", "values": {"r²SCAN_gap_without_the_coupling_eV": 2.46, "r²SCAN_gap_with_the_coupling_eV": 2.47, "valence_top_at": "near k = (0.26, 0, −0.22)", "conduction_bottom_at": "Γ", "valence_spin_splitting_meV": 0, "valence_spin_splitting_coefficient_α_eV_Å": 0, "conduction_spin_splitting_meV": 0, "conduction_spin_splitting_coefficient_α_eV_Å": 0}, "structure": {"cell": {"a": 13.167, "b": 3.846, "c": 6.352, "beta": 117.42}, "sites": [["Li", "2a", 0, 0, 0], ["Tl", "2d", 0, 0.5, 0.5], ["Cl", "4i", 0.1278, 0, 0.7994], ["Cl", "4i", 0.3826, 0, 0.714]], "relaxed_in": "r²SCAN+rVV10", "starting_structure": "a calculated one from the Alexandria database"}, "ground_state": {"method": "r²SCAN+rVV10", "program": "dft", "energy_above_hull_meV_per_atom": 1, "magnetic_order": "none"}, "notes_on_the_results": {"notes": ["Without the coupling, neither edge is a threefold level that lies clear of the other bands, so no split-off energy is given.", "The remaining notes are on the crystal's structure and ground state.", "Learned potentials relaxed some other structures of this formula and put them higher, and DFT didn't calculate them, so one may still be lower."]}, "run_times": {"this_property": ["r²SCAN single point, 2 runs (6 atoms): 5 s (60 k-points) and 10 s (288 k-points) on 4 vCPUs (AMD EPYC).", "r²SCAN single point with band energies, 2 runs (6 atoms, 60 k-points): 5 s (bands at 16 k-points) and 9 s (bands at 112 k-points) on 4 vCPUs (AMD EPYC).", "r²SCAN+SOC single point with band energies (6 atoms, 60 k-points, with a search for the band edges over many further k-points): 8 s on 16 vCPUs (AMD EPYC).", "Together these used 4.1 vCPU-minutes."]}}